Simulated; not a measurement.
{"formula": "BaPt3AuGa", "space_group": "P-6m2", "property": "plasma frequency and Fermi velocity", "method": {"name": "r²SCAN", "program": "The DFT code and BoltzTraP2 26.3.1", "known_error": "In our tests on 28 metals, its plasma frequencies missed the measured ones by 13% in the median and were mostly too high, most of all in the magnets Fe and FeSn, at 1.7 and 2.6 times the measured."}, "notes": ["BoltzTraP2 interpolated the bands from 171 irreducible k-points. The sums over the Fermi surface are at 300 K, without spin–orbit coupling. The plasma frequency is Drude's, unscreened. All electrons are taken to have one mean free path λ, which isn't calculated. Correlations that make electrons heavier are left out."], "structure": {"cell": {"a": 5.787, "c": 4.126}, "sites": [["Ba", "1a", 0, 0, 0], ["Pt", "3k", 0.5056, 0.4944, 0.5], ["Au", "1c", "1/3", "2/3", 0], ["Ga", "1e", "2/3", "1/3", 0]], "relaxed_in": "r²SCAN", "starting_structure": "a calculated one from the Open Quantum Materials Database"}, "values": {"plasma_frequency_eV": 4.48, "rms_fermi_velocity_1e5_m_per_s": 6.94, "resistivity_times_mean_free_path_1e-16_ohm_m2": 17.8, "lowest_plasma_frequency_eV": 3.13, "highest_plasma_frequency_eV": 6.38, "resistivity_times_mean_free_path_along_best_axis_1e-16_ohm_m2": 9.72, "resistivity_times_mean_free_path_along_worst_axis_1e-16_ohm_m2": 30.6}, "ground_state": {"method": "r²SCAN", "program": "dft", "energy_above_hull_meV_per_atom": 26, "magnetic_order": "none"}, "notes_on_the_results": {"notes": ["The plasma frequency is 3.13 eV in the ab plane and 6.38 along c, with a root mean square of 4.48. On their own k-mesh, these sums have 0.32 states per eV and atom at the Fermi level.", "The resistivity times λ is 30.6 × 10⁻¹⁶ Ω m² in the ab plane and 9.72 along c, with a harmonic mean of 17.8."]}, "run_times": {"this_property": ["r²SCAN single point with band energies, 2 runs (6 atoms, 490 k-points): 16 s (bands at 60 k-points) and 27 s (bands at 171 k-points) on 4 vCPUs (AMD EPYC).", "r²SCAN single point with band energies (6 atoms, 490 k-points, bands at 320 k-points): 17 s on 16 vCPUs (AMD EPYC).", "BoltzTraP2, band interpolation and Boltzmann transport, 2 runs (6 atoms, 4 bands): 8 s (60 irreducible k-points) and 8 s (171 irreducible k-points) on 4 vCPUs (AMD EPYC).", "Together these used 8.5 vCPU-minutes."]}}